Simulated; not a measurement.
{"formula": "Er3CuSnS7", "space_group": "P6_3", "property": "point defect", "of": {"defect": "Zr on Er's site"}, "method": {"name": "HSE06 supercell at one k-point, with the atoms held where r²SCAN left them after a search in PBEsol, and corrected for its size", "program": "VASP 6.6.1, with our DFT code for the band gap and the permittivities, and pydefect 0.10.1 for the correction"}, "notes": ["Charges from +1 to −1 were calculated, in a supercell of 48 atoms whose images lie 9.6 Å apart. There, at one mean-value k-point, away from Γ, VASP relaxed eleven defect structures with PBEsol, and then, with r²SCAN, the best at each charge that the defect held. A relaxation stops, often at its first step in the second functional, once it is predicted to gain under 4 meV more in the first or 8 meV in the second, and that gain is counted. One that runs out of steps may have up to 50 meV left. The size correction (after Kumagai and Oba) uses a static permittivity of 14.8 to 16.1 by axis.", "Where Zr has a partly filled d or f shell, its levels are less sure, since its structures and spins come from semilocal functionals, and a hybrid too can misplace such a shell.", "Only the nearest neighbours are listed, so longer bonds may be left out.", "The remaining notes are on the crystal's structure and ground state.", "Er is calculated as trivalent, with its 4f electrons held in the core, so their moment and levels are left out. Its PAW file is pslibrary's, regenerated with an added f projector that was set by agreement with VASP.", "r²SCAN puts Cu's and Ag's filled d levels too high, so such a compound's gap is typically 0.6 to 1.1 eV too narrow, and can close.", "The ground state's values with spin–orbit coupling are our DFT code's without it, plus the changes that VASP finds in r²SCAN, since our DFT code can't add it with our PAW files that hold 4f electrons in the core."], "caution": "Some of these results are doubtful; see the notes after them.", "values": {"host_band_gap_eV": 2.48, "stable_charges": null, "transition_levels": [{"charges": "+1/-1", "above_valence_band_eV": null, "below_conduction_band_eV": null}]}, "structure": {"cell": {"a": 9.634, "c": 6.234}, "sites": [["Er", "6c", 0.1553, 0.3604, 0], ["Cu", "2a", 0, 0, 0.1217], ["Sn", "2b", "1/3", "2/3", 0.4358], ["S", "2b", "1/3", "2/3", 0.8182], ["S", "6c", 0.0817, 0.5592, 0.2521], ["S", "6c", 0.1191, 0.2628, 0.5859]], "relaxed_in": "r²SCAN", "starting_structure": "a calculated one from the Materials Project"}, "ground_state": {"method": "r²SCAN", "program": "our DFT code", "energy_above_hull_meV_per_atom": 31, "magnetic_order_without_4f_moments": "none"}, "notes_on_the_results": {"notes": ["VASP then ran HSE06 on two of the defect's structures and on the perfect cell, with the atoms held. Those are the states that were stable in r²SCAN or might become so, with any other spin that lay lowest in PBEsol but that neither of the two could hold, and the hybrid hasn't tested any other charge. The valence-band top is the perfect cell's highest level, moved by r²SCAN's step from its k-point to the true top, and the gap of 2.5 eV is HSE06's by our DFT code. These values leave out spin–orbit coupling, which narrows the ground state's gap by 0.02 eV. The 4f electrons of Er are held in the core, so any band edge, level or trapping that they would bring is left out.", "The study in r²SCAN has these doubts. At a charge of −1, but for the move of the conduction-band bottom to HSE06's, electrons are bound hardly more deeply than in the perfect crystal, if at all, and may lie on the host. So that charge isn't counted. Whether a charge more negative than 0 is stable isn't known, since that turns on an energy that this method can't give. The hybrid ran only on its structures, so a level beside a charge of −1 isn't settled here either.", "As the Fermi level rises through the gap, the defect's charge seems to go from +1 to −1. (+1/−1) isn't settled: at a charge of 0, the search for a trapped electron found only one that has at most a quarter of its orbital on any one atom, and whose depth this method can't give. Such a carrier can still be a small polaron that one atom shares with its neighbours. By r²SCAN or r²SCAN+rVV10, with the self-interaction taken out, most that we examined had over two thirds of their orbital on seven atoms. Whatever that state's energy, the charges +1 and −1 cross 1.99 eV above the valence-band top and 0.49 eV below the conduction-band bottom, so the donor level is at least that deep. The charge of −1 may not be stable at all, since the state at a charge of 0 may lie lower.", "Counting from the valence-band top, the study from r²SCAN's energies, in the same gap, has (+1/−1) unsettled at 1.97 eV. Not all of that study's levels are settled.", "At a charge of +1, it has 7 S at 2.54 to 3.09 Å and 1 Cu at 2.99 Å, where Er had 7 S at 2.70 to 3.16 Å and 1 Cu at 3.11 Å. At a charge of −1, it has 7 S at 2.54 to 3.02 Å and 1 Cu at 3.17 Å, where Er had 7 S at 2.70 to 3.16 Å and 1 Cu at 3.11 Å.", "HSE06 often makes so wide a gap too narrow, by a few tenths of an eV or, in the widest, by over 2 eV, so levels may lie further from one edge or both than is given, and one just inside the true gap may be missed."], "on_the_method": {"known_error": "Twenty donors' levels were 0.13 eV from measured ones on average, but the eight deeper than 0.1 eV were 0.3 off and the worst 1.2."}}, "run_times": {"this_property": ["Our DFT code, r²SCAN single point (24 atoms, 36 k-points): 29 s on 4 vCPUs (Intel Xeon).", "Our DFT code, HSE06 single point with band energies (24 atoms, 36 k-points, bands at 2 k-points): 4.6 min on 16 vCPUs (AMD EPYC).", "Our DFT code, r²SCAN single point with band energies (24 atoms, 45 k-points, bands at 4 k-points): 57 s on 4 vCPUs (Intel Xeon).", "Our DFT code, r²SCAN DFPT Γ-point phonons, permittivity and Born charges with their ground state (24 atoms, 45 k-points, 288-point k-mesh for the field's response in a reduced basis): 19 min on 16 vCPUs (AMD EPYC).", "pydefect, finite-size charge corrections, 15 runs: 2 to 3 s each on 4 vCPUs (AMD EPYC), summing to 35 s.", "Its runs, timed or not, include those on the perfect crystal, and the semilocal search for the defect's structures."]}}